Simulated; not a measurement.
{"series": "Ru(CH3)Cp(CO)2* → Ru(CH3)(CO)2* + (Cp)* (Cp is cyclopentadienyl, C5H5) on Ru(0001)", "what_changes": "the layer that covers the face", "about": "These values are gathered from the members' own records, and the series may have further members that aren't given here. A pair of members is compared in the methods that have both. The methods disagree on it if two put it in opposite orders, each by more than any stated margin, and it's otherwise too close to tell if one is within that margin. Signs are counted likewise. A percentage is null where the mean size is within the margin. Agreement between methods doesn't show that they're right.", "quantities": [{"quantity": "the top above the free molecule, in eV", "methods_and_checks": ["Plane-wave PAW DFT. rev-vdW-DF2 made the structures and vibrations, from starts that learned potentials proposed, and r²SCAN+rVV10, optB88-vdW and RPBE are single points on those structures. optB88-vdW is close kin to rev-vdW-DF2, so their agreement shows little. RPBE has no dispersion, so it binds large fragments too weakly, to the slab and to each other. A star marks what is adsorbed. Energies are electronic, with no zero-point energy unless they say so. PET-MAD ran with D3 dispersion. A covered cell keeps its whole layer, and no barrier to getting through that is counted. Against 15 barriers of small molecules on Ru, Rh, Ir and NiAl, derived from measurements (three are those of functionals that match molecular beams, one of them RPBE), the mean absolute error was 0.41 eV (46% of the mean size) in rev-vdW-DF2, 0.50 (55%) in r²SCAN+rVV10, 0.35 (39%) in optB88-vdW and 0.16 (18%) in RPBE. On average rev-vdW-DF2 put the 7 from the gas 0.56 eV (77%) too low, the 5 splittings on the surface 0.29 eV (31%) too low and the 3 recombinations 0.28 eV (22%) too high. In rev-vdW-DF2, 29 differences between them of over 0.2 eV (0.87 on average) were 58% off, and 86% had the right sign. So rev-vdW-DF2 missed our pass mark (0.2 eV and 25%, with differences under 50% off and 85% right in sign). RPBE met it. Trends between faces are barely tested. No measured case had a halogen, a precursor or a large ligand, or was on Mo or a silicide. That check is of clean faces. Among spectators only two values were checked, water's binding among O on Ru and CO's barrier to burning among O on Rh (with 0.44 of a layer, against the measured 0.5), and the mean absolute error was 0.18 eV (20% of the mean size) in rev-vdW-DF2, 0.33 (37%) in r²SCAN+rVV10, 0.18 (21%) in optB88-vdW and 0.27 (30%) in RPBE. These are too few for a pass."], "members": [{"member": "none", "note": "The reactants are still whole on both sides of this saddle, so it only changes how they're bound.", "r²SCAN+rVV10": -2.52, "optB88-vdW": -1.97, "RPBE": 0.38}, {"member": "(Cp)*, 3 in the cell, or 1.9 a nm² (Cp is cyclopentadienyl, C5H5)", "note": "On the lowest proposed path DFT couldn't converge this step's saddle, so the barrier is only an estimate, which may be too high or too low.", "rev-vdW-DF2": -2.28, "r²SCAN+rVV10": -2.85, "optB88-vdW": -2.06, "RPBE": 1.19}, {"member": "NH*, 12 in the cell, or 7.5 a nm²", "note": "The Ru–C distance is already 2.59 Å in the minimum before this saddle, which is past what counts as a bond. Its own record lists doubts. ", "r²SCAN+rVV10": -0.95, "optB88-vdW": -0.31, "RPBE": 2.72}, {"member": "H*, 16 in the cell, or 10.1 a nm²", "note": "Its own record lists doubts.", "rev-vdW-DF2": -1.74, "r²SCAN+rVV10": -2.11, "optB88-vdW": -1.61, "RPBE": 0.97}, {"member": "O*, 16 in the cell, or 10.1 a nm²", "note": "Its own record lists doubts.", "r²SCAN+rVV10": 0.65, "optB88-vdW": 0.69, "RPBE": 2.86}]}]}